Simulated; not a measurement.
{"step": "As–H + H′₂ → As–H′ + HH′", "site": "a dangling bond on As, backed by two Ga", "place": "0.7 Å into the GaAs from interface 1, the upper As-terminated (001) face of GaAs under Al₂O₃", "stack": "Al₂O₃ on As-terminated GaAs(001)", "series": ["a molecule that takes the H off one passivated site (at H106, a dangling bond on As, backed by two Ga) in a stack of Al₂O₃ on As-terminated GaAs(001), by the molecule", "the step X–H + H′₂ → X–H′ + HH′ (X is the site's own atom), at the dangling bonds in a stack of Al₂O₃ on As-terminated GaAs(001)"], "model": "The clean cell has 242 atoms and is 11.3 × 11.3 Å in the plane. It repeats 19 Å of GaAs and 12 Å of amorphous Al₂O₃, with no vacuum. The cell is a periodic stack of 19 Å of GaAs(001), at its own r²SCAN lattice in the plane, and 12 Å of amorphous Al₂O₃, of about 3.1 g/cm³. The channel's two faces have 12 As–Al and 4 As–H bonds, and 4 As–As between their own atoms. The film has just enough oxygen to close every shell. The learned potentials NEP89 and PET-MAD melted the film and cooled it over about 110 ps, with restraints that kept the faces' chosen bonds, the layers and a small dipole, and kept it from crystallising. It was chosen from several such quenches for a clean gap and a weak field in the channel, in r²SCAN. r²SCAN made and undid 24 defects in it, to let it settle, and relaxed its atoms and its period. A real interface has many local structures, and this is only one model. Its faces' As was allowed to bond to the film's metal but not to O, which sets a large dipole. Eight As atoms there are threefold. In HSE06 the film's bands, and probably its defects' levels with them, lie 1.0 eV lower against the channel than on a cation-terminated (001) face, and the barrier for electrons is 0.4 eV in place of 1.4. Measured barriers are nearer the latter.", "method": "Plane-wave PAW DFT in our DFT code, with waves that fade out about a cutoff of 510 eV and end at 561, the one k-point (¼, ¼, ¼) and 0.01 eV of Gaussian smearing. A model of springs sketched routes for this step, with its possible partners and the sides from which they meet. PET-MAD and another learned potential followed those, and proposed 2 routes. The meta-GGA r²SCAN took a single point at each one's top, and relaxed the ends of each, with all atoms free in a fixed lattice. It ran a climbing-image nudged elastic band of five inner images on 2 of them, and the one with about the lowest top is given, with a preference for the named bonds and for low ends. The screened hybrid HSE06 then relaxed that route's ends and band again. The values in the double range-separated hybrid HISS are single points on HSE06's structures. The values in r²SCAN+rVV10 and the GGA RPBE are single points on r²SCAN's structures. The periodic images of each stage's fitted dipole are removed by this study's own model of layered dielectrics. Every functional's start, top and end were solved with a search for lower electronic states. This is one step at one site of one model, and another mechanism can be lower. The energies have no vibrations, tunnelling or temperature.", "known_errors": "Against 10 measured activation energies of H₂'s reaction with dangling bonds and of the H's loss, with zero-point terms, HSE06 was 0.35 eV off on average (16% of their size). That missed our marks, but beat predicting no change between like cases. The others' mean misses were: HISS 0.36 eV (17%), r²SCAN 0.39 eV (18%). At the Si and Ge of a channel, its barriers counted from H₂ in the gas were on average 0.33 eV too low (21%), and its energies to free an H atom 0.48 eV too high (18%). Some of the measured barriers count from H₂ dissolved in the oxide, which could move that first error by 0.1 eV (6%) either way. Those are all in Si, SiGe, SiC or SiO₂, and no other material's, passivant's or step's energy was checked. In 162 cases drawn at random, a wider search from another seed found a top over 0.1 eV lower in r²SCAN for 11, by up to 1.05 eV (65% of its barrier). In 124 cases, VASP's r²SCAN barrier on the same structures differed by 0.01 eV on average (0.9%).", "notes": ["In HSE06 and r²SCAN the program warned that an end may lie above its minimum, which would make the barrier from it too low.", "In HSE06 the path passes a well of at least 0.68 eV, so it is more than one step, and only one of its tops was climbed.", "In HSE06 the path dips at least 0.55 eV under its start on that side of the top, so the barrier from that dip is higher.", "In r²SCAN the path passes a well of at least 0.90 eV, so it is more than one step, and only one of its tops was climbed.", "In r²SCAN the path dips at least 0.55 eV under its end on that side of the top, so the barrier from that dip is higher."], "conventions": "The reaction energy is the end's less the start's. Each is this route's own local minimum, with the reactants or the products side by side, and their lowest form can lie well under it. Atoms keep their numbers in the clean stack, but for added ones and the site's own H, which follow those, and z runs across the layers. Each near atom is given in one periodic image, so a bond may cross the cell's edge. An IAO charge is an atom's charge in our DFT code's intrinsic atomic orbitals.", "bonds_in_HSE06": {"broken": ["As101–H243", "H244–H245"], "formed": ["As101–H244", "H243–H245"]}, "barrier_eV": {"HSE06": 1.12, "HISS": 1.38, "r²SCAN": 1.05, "r²SCAN+rVV10": 1.03, "RPBE": 0.74}, "reverse_barrier_eV": {"HSE06": 1.14, "HISS": 1.43, "r²SCAN": 1.11, "r²SCAN+rVV10": 1.09, "RPBE": 0.77}, "reaction_energy_eV": {"HSE06": -0.02, "HISS": -0.05, "r²SCAN": -0.06, "r²SCAN+rVV10": -0.06, "RPBE": -0.02}, "eV over the neutral passivated site alone and H₂ in the gas": {"start": {"HSE06": 0.41, "HISS": 0.33, "r²SCAN": 0.37, "r²SCAN+rVV10": 0.28, "RPBE": 0.78}, "top": {"HSE06": 1.53, "HISS": 1.71, "r²SCAN": 1.43, "r²SCAN+rVV10": 1.31, "RPBE": 1.53}, "end": {"HSE06": 0.38, "HISS": 0.29, "r²SCAN": 0.32, "r²SCAN+rVV10": 0.21, "RPBE": 0.76}}, "agreement_of_the_functionals": {"spread_of_the_barrier": "0.64 eV, or 57% of HSE06's barrier", "all_give_the_reaction_energy_one_sign": true}, "paths": {"HSE06": {"distance_along_it_angstrom": [0.0, 4.0, 6.17, 9.04, 12.17, 14.18, 15.92], "uncorrected_energy_eV": [0.0, 0.13, 0.01, -0.55, 1.12, 0.02, -0.02], "lengths_angstrom": {"As101–H243": [1.55, 1.54, 3.56, 3.48, 3.54, 3.48, 2.8], "As101–H244": [3.49, 3.49, 3.37, 3.35, 1.73, 1.55, 1.53], "H243–H245": [1.74, 1.82, 2.8, 2.16, 0.94, 0.76, 0.76], "H244–H245": [0.76, 0.75, 0.75, 0.75, 0.98, 1.83, 2.47]}}, "r²SCAN": {"distance_along_it_angstrom": [0.0, 4.06, 6.19, 8.05, 10.36, 13.36, 15.28], "uncorrected_energy_eV": [0.0, 0.11, 1.06, 0.21, -0.61, 0.3, -0.06], "lengths_angstrom": {"As101–H243": [1.55, 1.55, 3.07, 3.66, 3.74, 3.53, 2.8], "As101–H244": [3.49, 3.46, 2.83, 2.88, 2.52, 1.54, 1.53], "H243–H245": [1.75, 1.75, 2.7, 2.23, 1.75, 0.76, 0.75], "H244–H245": [0.76, 0.75, 0.75, 0.75, 0.75, 1.47, 2.48]}}}, "hydrogen's_vibrations_in_r²SCAN": {"moving_atoms_with_all_others_held": ["H243", "H244", "H245"], "harmonic_modes_per_cm": {"start": [365, 426, 513, 552, 610, 740, 857, 1948, 4128], "top": [148, 307, 336, 393, 410, 486, 652, 843, 4265], "end": [286, 418, 487, 531, 574, 699, 820, 2095, 4177]}, "note": "The top's unstable mode needs atoms that are held here, so it isn't among these, and the top's zero-point term keeps a mode too many.", "zero_point_energy_to_add_eV": {"barrier": {"H": -0.142, "D": -0.101}, "reverse_barrier": {"H": -0.139, "D": -0.099}, "reaction_energy": {"H": -0.003, "D": -0.002}}}, "rates": {"about": "Estimates as (kT/h) exp(−barrier/kT), with any zero-point term above, and with no entropy or tunnelling. They are for atoms that already lie as at that end, so the supply of a reactant isn't in them. A barrier under 0.15 eV has none, nor has a path with no top between its ends, or an end that is held or that lies over a dip. The isotope ratio is from the harmonic partition functions of the modes above. An error of 0.1 eV is a factor of 18 at 125 °C, and of 6 at 400 °C.", "forward at 125 °C": {"log10_per_second": {"r²SCAN": 1.4, "r²SCAN+rVV10": 1.7, "RPBE": 5.3}, "spread_in_decades": 3.9, "rate_over_that_with_D_for_every_moving_H": 2.2}, "forward at 400 °C": {"log10_per_second": {"r²SCAN": 6.3, "r²SCAN+rVV10": 6.5, "RPBE": 8.7}, "spread_in_decades": 2.4, "rate_over_that_with_D_for_every_moving_H": 1.4}, "reverse at 125 °C": {"log10_per_second": {"HSE06": 0.2, "HISS": -3.4}, "spread_in_decades": 3.6, "rate_over_that_with_D_for_every_moving_H": 2.2}, "reverse at 400 °C": {"log10_per_second": {"HSE06": 5.7, "HISS": 3.5}, "spread_in_decades": 2.2, "rate_over_that_with_D_for_every_moving_H": 1.4}}, "electrons_in_HSE06": {"gap of GaAs, eV": 1.25, "start": {"iao_charges": {"H243": -0.07, "H244": 0.04, "H245": 0.03, "As101": -0.09}}, "top": {"iao_charges": {"H243": -0.09, "H244": -0.1, "H245": 0.06, "As101": -0.04}}, "end": {"iao_charges": {"H243": 0.03, "H244": -0.03, "H245": 0.05, "As101": -0.12}}}, "ends_in_HSE06": {"start": [{"atom": "H243", "bonds_angstrom": {"As101": 1.552}}, {"atom": "H244", "bonds_angstrom": {"H245": 0.76}}, {"atom": "H245", "bonds_angstrom": {"H244": 0.76}}, {"atom": "As101", "bonds_angstrom": {"H243": 1.552, "Ga93": 2.477, "Ga94": 2.501}, "bond_angles_degrees": [88.8, 93.8, 103.2]}], "end": [{"atom": "H243", "bonds_angstrom": {"H245": 0.758}}, {"atom": "H244", "bonds_angstrom": {"As101": 1.527}}, {"atom": "H245", "bonds_angstrom": {"H243": 0.758}}, {"atom": "As101", "bonds_angstrom": {"H244": 1.527, "Ga93": 2.479, "Ga94": 2.515}, "bond_angles_degrees": [87.4, 96.7, 103.8]}]}, "near_atoms_in_HSE06_angstrom": {"start": {"H245": [-0.85, -0.56, 0.54], "H243": [0.68, -0.14, -0.18], "H244": [-1.6, -0.49, 0.64], "As98": [-1.85, 2.05, -0.46], "As101": [1.64, -1.34, -0.33], "O112": [-0.02, 0.84, 2.58], "Al134": [-1.06, -0.62, 2.68], "O188": [-0.17, -2.15, 2.27], "Ga93": [0.18, -2.53, -1.94], "Ga90": [-2.74, 0.15, -1.89], "Ga95": [-0.01, 2.95, -1.85], "Al234": [1.74, 0.66, 2.97], "Ga94": [3.09, 0.06, -1.81], "O183": [-2.81, -0.42, 2.47], "As85": [1.54, 1.52, -3.18], "Al144": [1.76, -2.29, 2.48], "O237": [2.74, -0.81, 2.73], "Al242": [-1.27, -3.49, 1.65], "As100": [-1.8, -3.48, -0.71], "O126": [2.7, 1.92, 2.29], "As97": [-3.66, -1.76, -0.48], "O155": [-2.94, -3.43, 2.32], "Al127": [-4.04, -1.84, 2.6], "Al135": [-3.99, 0.86, 3.12], "O186": [2.89, -3.61, 2.28], "As104": [4.07, -3.56, -0.71]}, "top, those over 0.1 Å from the start": {"H245": [0.0, 0.0, 0.0], "H243": [-0.83, 0.43, 0.04], "H244": [0.87, -0.44, 0.09], "As98": [-1.84, 1.84, -0.3], "As101": [1.94, -1.74, -0.34], "Ga95": [-0.09, 2.86, -1.76]}, "end, those over 0.1 Å from the start": {"H245": [-1.56, -0.39, 0.59], "H243": [-0.84, -0.6, 0.51], "H244": [0.82, -0.19, -0.05], "O186": [2.95, -3.58, 2.18], "As104": [5.0, -4.51, -0.69]}}, "other_routes_in_r²SCAN": ["Its top lies 0.04 eV under the given one's, and in it As101–As104 also forms and As101–H244 doesn't change as named."], "run_times": ["r²SCAN relaxation in our DFT code (242 atoms): 146 s on 16 vCPUs (AMD EPYC).", "r²SCAN single point with a search for lower states in our DFT code, 4 runs (242 to 244 atoms): 100 to 197 s each on 32 vCPUs (AMD EPYC, Intel Xeon).", "sketches of the reaction's routes from a model of springs: 4 s on 2 vCPUs (AMD EPYC).", "searches for saddles and their ends with a learned potential, and not DFT (244 atoms): 80 s on one shared H100.", "r²SCAN single point in our DFT code, 2 runs (244 atoms): 68 to 129 s each on 16 vCPUs (AMD EPYC, Intel Xeon).", "r²SCAN relaxation of a reaction's end in our DFT code, 6 runs (244 atoms): 130 to 402 s each on 16 vCPUs (AMD EPYC, AMD EPYC 9755, Intel Xeon, Intel Xeon 6975P-C).", "search of the reaction's routes with the learned potential PET-MAD (244 atoms): 911 s on 16 vCPUs (AMD EPYC).", "r²SCAN elastic band in our DFT code, 2 runs (244 atoms): 1,568 to 2,592 s each on 32 vCPUs (AMD EPYC 9755).", "HSE06 relaxation in our DFT code (242 atoms): 32 s on one H200.", "HSE06 single point with a search for lower states in our DFT code (242 atoms): 48 s on one H200.", "HSE06 relaxation of a reaction's end in our DFT code, 2 runs (244 atoms): 292 to 476 s each on 32 vCPUs (AMD EPYC, Intel Xeon).", "HSE06 elastic band in our DFT code (244 atoms): 200 s on one H100.", "HSE06 single point with a search for lower states in our DFT code, 3 runs (244 atoms): 946 to 1,098 s each on 32 vCPUs (AMD EPYC).", "HISS single point with a search for lower states in our DFT code, 3 runs (244 atoms): 880 to 927 s each on 32 vCPUs (AMD EPYC).", "HISS single point with a search for lower states in our DFT code (242 atoms): 74 s on one H200.", "RPBE single point with a search for lower states in our DFT code, 4 runs (242 to 244 atoms): 71 to 178 s each on 32 vCPUs (AMD EPYC, Intel Xeon).", "r²SCAN+rVV10 single point with a search for lower states in our DFT code, 4 runs (242 to 244 atoms): 107 to 705 s each on 32 vCPUs (AMD EPYC, Intel Xeon).", "r²SCAN displacements of hydrogen in our DFT code, 3 runs (244 atoms): 619 to 721 s each on 16 vCPUs (AMD EPYC, Intel Xeon)."]}